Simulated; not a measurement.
{"defect": "a dangling bond on Ge, backed by two O and one Ge", "passivant": "Cl", "place": "1.2 Å into the amorphous GeO₂ from interface 1, Ge(001) under GeO₂", "stack": "GeO₂ on Ge(001) (model 2)", "series": ["one dangling bond's passivants (at H100, a dangling bond on Ge, backed by two O and one Ge) in a stack of GeO₂ on Ge(001) (model 2), by the passivant"], "model": "The clean cell has 192 atoms and is 11.4 × 11.4 Å in the plane. It repeats 18 Å of Ge and 10 Å of amorphous GeO₂, with no vacuum. In the plane the Ge has r²SCAN's lattice constant (a = 5.677 Å). The film is one small, fully bonded network of about 3.7 g/cm³, which stands in for the glass. The channel's atoms with one, two and three bonds to O number 3, 6 and 1 at interface 1, and 3, 3 and 4 at interface 2. The cell is one of 48 networks that were annealed by switching bonds under a model of springs, with four H atoms on chosen sorts of site. The learned potential PET-MAD relaxed the lowest, and r²SCAN chose among eight for a low energy, a clean gap, a small field in the channel and a usual density. The cell was aged until 47 anneals and pushes with PET-MAD proposed nothing that r²SCAN put 0.01 eV lower. r²SCAN then relaxed its atoms and its period. A real interface has many local structures, and this is only one.", "method": "Plane-wave PAW DFT in our DFT code, with waves that fade out about a cutoff of 510 eV and end at 561, the one k-point (¼, ¼, ¼) and 0.01 eV of Gaussian smearing. The meta-GGA r²SCAN and the screened hybrid HSE06 each relaxed all the atoms, at a fixed lattice. The learned potential PET-MAD, which knows no charge, relaxed 11 starts of the bare defect and 40 with the passivant, and proposed their forms. Rough neutral single points, and then the relaxed states' orbitals, suggested which charges could be stable with the Fermi level between about -1.6 and 1.9 eV on HSE06's scale below. No charge past ±4 was tried, nor past ±2 in a cell that differs from the clean one only by an O atom or an added H. r²SCAN relaxed the likeliest forms, and any that were built by rule, with the charge +1, 0 or −1 when bare and 0 with the passivant. In each charge that the passivated one held, it also relaxed any new form among the lowest two that another learned potential found from those forms and 32 or more distortions. For the passivated defect that search had two rounds, whose starts and forms are counted together, repeats included. The second had more and other distortions, and handed up to twice as many forms to r²SCAN. HSE06 relaxed the lowest of them, and further starts. Each charge's lowest state was then solved again with a free spin and a search for lower electronic states. A charge counts only if it stays at the defect, and its periodic images are removed by this study's own solution of Komsa and Pasquarello's model for layered dielectrics. The single points are only of the charges that HSE06 holds. So small a cell can't show a shallow level. A layer's band edges are calculated apart, in the same functional on a k-mesh, and lined up by the potential at its inner atoms. They are the bulk material's, and lack a thin layer's confinement, though a monolayer's are those of the lone sheet. A crystal's have r²SCAN's shift from spin–orbit coupling, which nothing else has, and a glass's lie in the tails of its bands. No energy has vibrations or temperature.", "known_errors": "Against 10 measured activation energies of H₂'s reaction with dangling bonds and of the H's loss, with zero-point terms, HSE06 was 0.35 eV off on average (16% of their size). That missed our marks, but beat predicting no change between like cases. The others' mean misses were: HISS 0.36 eV (17%), r²SCAN 0.39 eV (18%). At the Si and Ge of a channel, its barriers counted from H₂ in the gas were on average 0.33 eV too low (21%), and its energies to free an H atom 0.48 eV too high (18%). Some of the measured barriers count from H₂ dissolved in the oxide, which could move that first error by 0.1 eV (6%) either way. Those are all in Si, SiGe, SiC or SiO₂, and no other material's, passivant's or step's energy was checked. r²SCAN's anharmonic X–H stretches were on average 2.6% from 12 measured ones, some of them on free surfaces. That failed our check, as it did no better between like cases than predicting no change. Against 10 measured levels of dangling bonds at Si and SiC under SiO₂, HSE06 was 0.58 eV off on average (28% of the gap). That failed our check, as it did no better between like cases than predicting no change. On Si its +1/0 levels were on average 0.31 eV too low (28%), and its 0/−1 levels 0.13 eV too high (12%). On SiC those of a C adatom over a second-layer C, which may not be the measured centre, were 2.01 eV too high (62%). Against 46 measured levels of main-group defects in bulk crystals, placed in the middle of such stacks' channels, HSE06 gave a value for 43, and was 0.13 eV off on average (7% of the gap). That missed our marks, but beat predicting no change between like cases. Against 24 measured levels of transition metals placed likewise, HSE06 was 0.18 eV off on average (13% of the gap). That passed our check. Against 9 measured levels in insulators, which are less surely assigned, HSE06 gave a value for 7, and was 0.54 eV off on average (8% of the insulator's calculated gap), mostly too low. That missed our marks, but beat predicting no change between like cases. Against 36 measured valence offsets at insulators, HSE06 was 0.73 eV off on average (36% of their size), mostly too low. That missed our marks, but beat predicting no change between like cases. HSE06's isotropic hyperfine couplings were a median of 22% from 9 measured ones. That missed our marks, but beat predicting no change between like cases. This stack's HSE06 barrier for holes from Ge into amorphous GeO₂, as a mean over its interfaces, is 0.71 eV (18%) under the median of 3 laboratories' measurements, which span 0.9 eV. A 4×4 k-mesh moved r²SCAN's formation energies of seven defects by up to 0.03 eV (about 1%) in a stack on Si that is 12 Å wide, and a Si vacancy's by 0.18 eV (about 5%) in one of 11 Å. The search for forms had one round unless the method says two, and it can miss a lower one, above all in a glass. After one round, a harder search put some charge over 0.1 eV lower in r²SCAN in 18 of 70 random defects, by 0.55 eV on average (19% of those formation energies) and up to 1.3. After two, a third round did so in 8 of 50 others, by 0.47 eV on average (23% of those formation energies) and up to 1.0. A state with fewer than two unpaired electrons had our DFT code's light search for lower electronic states, and its standard one lowered none of 180 such states. In 139 defects, VASP's r²SCAN levels on the same structures differed by 0.02 eV on average (0.8% of the first layer's HSE06 gap). In 73 cases drawn at random, a wider search from another seed found a passivated form over 0.1 eV lower in r²SCAN for 21, by up to 3.44 eV (74% of its binding energy). In 69 cases, VASP's r²SCAN binding energy on the same structures differed by 0.03 eV on average (0.5%).", "notes": ["The stack was built round an H atom at this site, so a larger passivant may have less room than one that was there as the insulator grew.", "In each charge the search preferred forms in which the passivant stays as a cap on that atom. One with other bonds can be lower.", "Bare: The defect may have further levels in its own layer's wider gap, since a charge whose orbital lies in the bands of Ge can't be kept on it here.", "With the passivant: No other charge was run, as no form had an orbital at the defect that could take one in that range. This cell can't show a shallow level.", "With the passivant: The defect may have further levels in its own layer's wider gap, since a charge whose orbital lies in the bands of Ge can't be kept on it here."], "conventions": "Edges, levels and orbitals count from each functional's own valence edge of Ge, where that layer comes nearest to the bare defect. A built-in field makes that edge vary with depth, which moves any energy that changes the charge. A binding energy is what it takes to remove the passivant, and a reaction energy is negative where passivation gives energy off. An energy at an edge or at mid-gap has the Fermi level there in Ge, and each defect in its lowest held charge. Atoms keep their numbers in the clean stack, added ones follow those, and z runs across the layers. Each near atom is at its periodic image nearest the defect, so a bond may cross the cell's edge. An IAO charge is an atom's charge in our DFT code's intrinsic atomic orbitals.", "band_edges_eV": {"HSE06": {"Ge": {"valence": 0.0, "conduction": 0.67}, "amorphous GeO₂": {"valence": -3.24, "conduction": 1.94}}, "HISS": {"Ge": {"valence": 0.0, "conduction": 0.93}, "amorphous GeO₂": {"valence": -3.73, "conduction": 2.55}}, "TASK": {"Ge": {"valence": 0.0, "conduction": 0.73}, "amorphous GeO₂": {"valence": -2.82, "conduction": 2.41}}, "r²SCAN": {"Ge": {"valence": 0.0, "conduction": 0.26}, "amorphous GeO₂": {"valence": -2.56, "conduction": 1.38}}, "G₀W₀ from HSE06, in the bulk crystal, on HSE06's scale, with no like correction to the defect's levels": {"known_error": "G₀W₀'s edges aren't shown to be better than the hybrids'.", "Ge": {"valence": -0.51, "conduction": 0.27}}}, "binding_energy_eV": {"against a free Cl atom": {"with both in charge 0": {"HSE06": 3.26, "HISS": 3.4, "r²SCAN": 3.42}, "at the valence edge": {"HSE06": 2.64, "HISS": 2.65, "r²SCAN": 3.11}, "at mid-gap": {"HSE06": 2.97, "HISS": 3.11, "r²SCAN": 3.24}, "at the conduction edge": {"HSE06": 2.97, "HISS": 3.13, "r²SCAN": 3.29}}}, "reaction_energy_at_mid-gap_eV": {"exchanging atoms with Cl₂ molecules": {"HSE06": -1.67, "HISS": -1.91, "r²SCAN": -1.95}, "from HCl, giving off 1/2 H₂": {"HSE06": -0.69, "HISS": -0.89, "r²SCAN": -0.98}}, "effect on the gap of Ge": {"bare, it has a deep level in the gap; with the passivant, it is neutral across the gap": ["HSE06", "HISS", "r²SCAN"]}, "lowest_held_charges_as_the_Fermi_level_rises_through_that_gap": {"bare": {"HSE06": ["+1", "−1"], "HISS": ["+1", "−1"], "TASK": ["+1", "0", "−1"], "r²SCAN": ["+1", "−1"]}, "passivated": {"HSE06": ["0"], "HISS": ["0"], "r²SCAN": ["0"]}}, "charge_transition_levels_eV": {"bare": {"+1/0, which are never the lowest together in HSE06": {"HSE06": 0.62, "HISS": 0.75, "TASK": 0.18, "r²SCAN": 0.31}, "+1/−1": {"HSE06": 0.5, "HISS": 0.7, "TASK": 0.22, "r²SCAN": 0.22}, "0/−1, which are never the lowest together in HSE06": {"HSE06": 0.38, "HISS": 0.66, "TASK": 0.26, "r²SCAN": 0.14}}, "passivated": "No deep level was found."}, "agreement_of_the_functionals": {"spread_of_the_binding_energy_at_mid-gap": "0.27 eV, or 9% of HSE06's binding energy", "all_give_the_reaction_with_the_elements_one_sign": true, "all_give_one_effect_on_the_gap": true}, "bare_at_mid-gap_in_HSE06": [{"charge": "+1", "net_spin_moment_mu_B": 0, "atoms": [{"atom": "Ge99", "bonds_angstrom": {"O133": 1.722, "O165": 1.762, "O138": 1.945, "Ge96": 2.444}, "bond_angles_degrees": [83.7, 103.8, 105.9, 112.7, 117.7, 128.2], "iao_charge": 1.19, "iao_charge_in_the_clean_stack": 0.96}], "new_bonds_angstrom": {"Ge99–O138": 1.94}, "largest_move_of_a_host_atom_angstrom": {"within 5 Å": 1.14, "beyond": 1.03}, "included_correction_for_periodic_images_eV": 0.05}], "passivated_in_HSE06": [{"charge": "0", "net_spin_moment_mu_B": 0, "atoms": [{"atom": "Cl193", "bonds_angstrom": {"Ge99": 2.128}, "iao_charge": -0.22}, {"atom": "Ge99", "bonds_angstrom": {"O133": 1.752, "O165": 1.752, "Cl193": 2.128, "Ge96": 2.421}, "bond_angles_degrees": [99.3, 102.4, 105.4, 109.0, 112.8, 126.6], "iao_charge": 1.07, "iao_charge_in_the_clean_stack": 0.96}], "new_bonds_angstrom": {"Ge99–Cl193": 2.13}, "largest_move_of_a_host_atom_angstrom": {"within 5 Å": 0.45, "beyond": 0.2}, "localised_orbitals": [{"eV": -3.07, "spin": "both", "filling": 1.0, "share_on_the_near_atoms": 0.43, "largest_shares": {"Cl193": 0.23, "O154": 0.06, "O133": 0.05}}], "included_correction_for_periodic_images_eV": 0.0, "near_atoms_angstrom": {"Ge99": [-0.01, -0.52, -0.93], "Cl193": [0.01, 0.52, 0.93], "O165": [1.66, -1.02, -1.11], "O133": [-1.11, -1.86, -0.7], "Ge96": [-1.31, 0.77, -2.52], "Ge130": [-1.07, -2.88, 0.71], "O135": [-3.1, -0.01, 0.66], "O166": [2.5, -1.09, 1.83], "O172": [-2.32, 1.81, -1.48], "O140": [0.53, -3.0, 1.37], "O154": [2.56, 2.16, 0.85], "Ge115": [-2.65, -0.55, 2.25], "O185": [0.14, 3.41, 1.4], "Ge108": [1.41, -2.17, 2.64], "O144": [-1.93, 0.76, 3.12], "Ge126": [2.11, -2.1, -2.42], "Ge119": [1.58, 3.55, 0.46], "O189": [0.45, -1.18, 3.71], "O138": [0.52, -2.69, -2.87]}}], "run_times": ["r²SCAN relaxation in our DFT code, 10 runs (191 to 192 atoms): 68 to 643 s each on 16 vCPUs (AMD EPYC, Intel Xeon).", "search of the defect's forms with the learned potential PET-MAD, 3 runs (191 to 192 atoms): 125 to 227 s each on 16 vCPUs (AMD EPYC).", "r²SCAN single point with a search for lower states in our DFT code, 5 runs (191 to 192 atoms): 164 to 534 s each on 16 vCPUs (AMD EPYC, Intel Xeon).", "r²SCAN rough single points on the proposed forms in our DFT code, 2 runs (191 to 192 atoms): 107 to 111 s each on 16 vCPUs (AMD EPYC, Intel Xeon).", "HSE06 relaxation in our DFT code, 5 runs (191 to 192 atoms): 222 to 614 s each on 32 vCPUs (AMD EPYC, Intel Xeon).", "HSE06 single point with a search for lower states in our DFT code, 4 runs (191 to 192 atoms): 39 to 55 s each on one H200.", "HISS single point with a search for lower states in our DFT code, 4 runs (191 to 192 atoms): 54 to 67 s each on one H200.", "TASK single point with a search for lower states in our DFT code, 4 runs (191 to 192 atoms): 150 to 460 s each on 16 vCPUs (AMD EPYC, Intel Xeon).", "relaxations with a learned potential, and not DFT, 2 runs (192 atoms): 7 to 9 s each on one shared H100.", "HSE06 single point with a search for lower states in our DFT code (192 atoms): 1,267 s on 32 vCPUs (AMD EPYC).", "HISS single point with a search for lower states in our DFT code (192 atoms): 822 s on 32 vCPUs (AMD EPYC)."]}